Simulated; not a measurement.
{"formula": "ZnGa2S4", "space_group": "P-42m", "property": "point defect", "of": {"defect": "Si on Ga's site"}, "method": {"name": "r²SCAN supercell at one k-point, searched from several starting structures in PBEsol, corrected for its size, and set against HSE06's band edges", "program": "VASP 6.6.1, with our DFT code for the band edges and the permittivity, and pydefect 0.10.1 for the correction"}, "notes": ["Charges from +1 to −1 were calculated, in a supercell of 56 atoms whose images lie 10.8 Å apart. There, at one mean-value k-point, away from Γ, VASP relaxed ten defect structures with PBEsol, and then, with r²SCAN, the best at each charge that the defect held. A relaxation stops, often at its first step in the second functional, once it is predicted to gain under 4 meV more in the first or 8 meV in the second, and that gain is counted. One that runs out of steps may have up to 50 meV left. The size correction (after Kumagai and Oba) uses a static permittivity of 8.5 to 9.1 by axis.", "The remaining notes are on the crystal's structure and ground state.", "A real form can lie above another if it is made at high pressure or temperature. DFT can also misrank two forms, as r²SCAN puts rutile above anatase, and hcp Co above bcc.", "The gap in r²SCAN is typically 20 to 30% too narrow, by our tests."], "caution": "Some of these results are doubtful; see the notes after them.", "values": {"host_band_gap_eV": 3.17, "stable_charges": [1, 0], "further_charges_may_be_stable": true, "transition_levels": [{"charges": "+1/0", "above_valence_band_eV": null, "below_conduction_band_eV": null}], "formation_energy_with_fermi_level_at_valence_band_top_eV": {"+1": -1.32, "0": null, "-1": 4.99}, "formation_energy_with_fermi_level_in_mid_gap_eV": 0.27, "growth_for_these_energies": {"favours_the_defect": "most", "chemical_potentials_from_elements_at_0_K_eV": {"Si": -0.07, "Ga": -0.45}, "in_equilibrium_with": ["solid ZnS from the Materials Project", "solid GaS from the Materials Project", "solid SiS₂ from the Materials Project"]}, "unpaired_electrons": {"+1": 0, "0": 1}}, "structure": {"cell": {"a": 5.191, "c": 5.387}, "sites": [["Zn", "1a", 0, 0, 0], ["Ga", "2f", 0.5, 0, 0.5], ["S", "4n", 0.2621, 0.2621, 0.2453]], "relaxed_in": "r²SCAN", "starting_structure": "a calculated one from the Materials Project"}, "ground_state": {"method": "r²SCAN", "program": "our DFT code", "energy_above_hull_meV_per_atom": 9, "magnetic_order": "none"}, "notes_on_the_results": {"notes": ["Aligned by the mean electrostatic potential, HSE06's valence-band top lies 0.42 eV below r²SCAN's, and its conduction-band bottom 0.21 eV above r²SCAN's, whose gap is 2.55 eV with the supercell's settings. Unless it is said below, a deep level stays put while those edges move, so its depth changes by that edge's shift.", "It isn't known whether the defect can turn negative.", "At a charge of +1, it has 4 S at 2.15 Å, where Ga had 4 S at 2.29 Å. At a charge of 0 the defect has the localised electron. 38% of its orbital is on one Ga, with 37% in all on four S nearby. The Ga's 4 bonds to S, of 2.28 to 2.37 Å, lengthen by between 0.12 and 0.18 Å.", "At a charge of −1 it or the atoms near it can rearrange, but the best such structure that was found misses being stable by 0.21 eV where it comes nearest: it has 4 S at 2.39 to 2.55 Å, where Ga had 4 S at 2.29 Å, and lies 0.5 Å off the site.", "The following capture's numbers are only for information, and aren't settled, since the energy of one of its two charges isn't. At a charge of 0 the defect can capture a hole from the valence-band top, which frees 2.92 eV. The atoms then move, by 2.7 amu^½ Å in mass-weighted distance, and give 0.65 eV to phonons, so the emission peaks at 2.27 eV. Of that relaxation, 0.12 eV is the correction for the cell's size, mostly for the ions' polarisation beyond it. The motion and its forces are only those within the cell. By the forces that set off that motion, the phonons' mean energy is 37 meV, and so the Huang–Rhys factor is 18. That makes the band 0.36 eV wide at half its height in the cold, and 0.47 eV at 300 K. The two states' parabolas cross 2.0 eV up, which is the classical barrier to capture without light. Any error in HSE06's gap passes into these energies.", "At a charge of 0 the electron is loosely trapped. In our tests such ones came out up to 1.1 eV deeper than in HSE06, so that charge's energy and levels aren't settled.", "These numbers aren't settled, and are only for information. With the Fermi level at the valence-band top, the formation energy came out at 1.60 eV at a charge of 0. A localised carrier's energy is from an orbital of the distorted cell without it, and moves with its band edge from r²SCAN to HSE06. Counted from the valence-band top, the runs put the level (+1/0) at 2.92 eV.", "With the Fermi level less than 1.32 eV above the valence-band top its energy is below zero, so it would form until it had pushed the Fermi level back.", "Only the nearest neighbours are listed, so longer bonds may be left out. HSE06 often makes so wide a gap too narrow, by a few tenths of an eV or, in the widest, by over 2 eV, so levels may lie further from one edge or both than is given, and one just inside the true gap may be missed. The edges' error also passes into the formation energies of charged states, and of those with a shallow or localised carrier.", "The remaining notes are on the crystal's structure and ground state.", "The crystal lies 9 meV per atom above another structure of this formula, one from the Materials Project in space group I-4."], "on_the_method": {"known_error": "Twenty donors' levels were 0.15 eV from measured ones on average, but the seven deeper than 0.1 eV were 0.4 off and the worst 1.4; formation energies were 0.5 eV off for Schottky and Frenkel pairs, nearly all in halides, and a like calculation of neutral oxygen vacancies was 0.8 eV off."}}, "run_times": {"this_property": ["Our DFT code, r²SCAN single point (7 atoms, 54 k-points): 8 s on 4 vCPUs (Intel Xeon).", "Our DFT code, HSE06 single point with band energies, 2 runs (7 atoms, 54 k-points): 19 s (bands at 1 k-point) and 43 s (bands at 4 k-points) on 16 vCPUs (Intel Xeon).", "Our DFT code, r²SCAN single point with band energies (7 atoms, 128 k-points, bands at 4 k-points): 9 s on 4 vCPUs (Intel Xeon).", "Our DFT code, r²SCAN DFPT Γ-point phonons, permittivity and Born charges with their ground state (7 atoms, 96 k-points, further k-points of its own for the field's response): 44 s on 4 vCPUs (AMD EPYC 9R45).", "pydefect, finite-size charge corrections, 15 runs: 2 to 3 s each on 4 vCPUs, summing to 38 s.", "Its runs, timed or not, include those on the perfect crystal, and any on an element, but not those behind its hull of competing phases."]}}